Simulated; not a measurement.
{"formula": "ZnSiN2", "space_group": "Pna2_1", "property": "self-trapping of a carrier as a small polaron", "of": {"carrier": "hole"}, "method": {"name": "r²SCAN supercell at one k-point, searched from several distortions in PBEsol, with the carrier's self-interaction avoided by taking its energy from an orbital of the distorted, neutral cell and its forces from a run with a twentieth of it, and corrected for the cell's size", "program": "VASP 6.6.1, with our DFT code for the permittivities, and pydefect 0.10.1 for the correction", "known_error": "In 34 cases in oxides and halides, of which only three were free holes, it agreed with measurement on whether a carrier traps itself."}, "notes": ["A starting distortion around a single atom was calculated for N and Zn, and for no other element. The valence-band top is mixed with Zn's 3d levels, which r²SCAN puts too high. That favours a free hole, so a hole that would trap itself may have been missed.", "The remaining notes are on the crystal's structure and ground state.", "The gap in r²SCAN is typically 20 to 30% too narrow, by our tests."], "caution": "Some of these results are doubtful; see the notes after them.", "values": {"trapping_energy_eV": 0.0}, "structure": {"cell": {"a": 5.235, "b": 6.254, "c": 5.022}, "sites": [["Zn", "4a", 0.0836, 0.1245, 0], ["Si", "4a", 0.0727, 0.6251, 0.001], ["N", "4a", 0.0555, 0.5988, 0.3469], ["N", "4a", 0.1077, 0.1519, 0.4055]], "relaxed_in": "r²SCAN", "starting_structure": "a calculated one from the Materials Project"}, "ground_state": {"method": "r²SCAN", "program": "our DFT code", "energy_above_hull_meV_per_atom": 0, "magnetic_order": "none"}, "notes_on_the_results": {"notes": ["The supercell has 64 atoms, and its images lie 9.6 Å apart. In that cell, at one mean-value k-point, away from Γ, VASP relaxed three starting distortions with PBEsol, and then with r²SCAN the two lowest that stayed localised and the likeliest that didn't. In r²SCAN, at that k-point, the undistorted cell's highest filled orbital is 71% on N and 28% on Zn, counting only what lies within spheres about the atoms.", "No self-trapped hole was found. Held on a single N (one with 2 Si and 2 Zn neighbours), it costs 0.05 eV more than a free hole at the valence-band top, and is on the verge of spreading out. So the trapping energy is given as 0, though that cost is within this method's error. A large polaron, wider than the cell, isn't ruled out."]}, "run_times": {"this_property": ["Our DFT code, r²SCAN single point (16 atoms, 72 k-points): 8 s on 4 vCPUs (Intel Xeon 6975P-C).", "Our DFT code, r²SCAN DFPT Γ-point phonons, permittivity and Born charges with their ground state (16 atoms, 72 k-points, further k-points of its own for the field's response): 4 s on one H100 GPU.", "pydefect, finite-size charge corrections, 4 runs: 2 to 3 s each on 4 vCPUs (AMD EPYC), summing to 9 s."]}}